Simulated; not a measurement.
{"formula": "Cu2As2O7", "space_group": "C2/m", "property": "shifts of the vibrations at Γ with pressure", "method": {"name": "harmonic modes at Γ, from force constants by displacements in r²SCAN, in cells with 2% less and more volume, with the shape and atoms relaxed, in the same magnetic order", "program": "The DFT code, with our own scripts for the modes and their slopes", "known_error": "We haven't tested a magnet's slopes against measurement, but in 14 insulators without moments, half of 62 measured slopes, all under 10 cm⁻¹ per GPa, were met within 0.4."}, "notes": ["A Grüneisen parameter is −d ln ν/d ln V, and a slope is that times the frequency over the bulk modulus, both at zero pressure and 0 K.", "A line whose frequency is imaginary or zero is given no shift.", "In our tests, two codes' Grüneisen parameters differed by up to 0.15 for lines above 170 cm⁻¹, and mostly by up to 0.4 for those from 90 to 150, and none under 90 was compared. For a line near 90 cm⁻¹ that pressure softens fast, they were −5.9 and −4.4.", "Polar modes are taken at their transverse frequencies.", "The cell's angles change too, so the axes' changes needn't add up to the volume's.", "A negative frequency is an imaginary one.", "Wavevectors q are in the reciprocal axes of the conventional cell.", "The remaining notes are on the crystal's structure and ground state.", "A real form can lie above another if it is made at high pressure or temperature. DFT can also misrank two forms, as r²SCAN puts rutile above anatase, and hcp Co above bcc.", "r²SCAN can choose the wrong magnetic order, or give one to a crystal that really has none."], "caution": "Some of these results are doubtful; see the notes after them.", "values": {"highest_mode_slope_cm-1_per_GPa": null, "highest_mode_gruneisen_parameter": null, "least_gruneisen_parameter_of_modes_from_50_cm-1": null, "modes": [{"frequency_cm-1": -77, "symmetry": "Au", "allowed_in": "infrared", "gruneisen_parameter": null, "slope_cm-1_per_GPa": null, "kinetic_energy_and_motion": "O 93%; bends As₂O₇ groups"}, {"frequency_cm-1": -56, "symmetry": "Bu", "allowed_in": "infrared", "gruneisen_parameter": null, "slope_cm-1_per_GPa": null, "kinetic_energy_and_motion": "O 77%, Cu 17%; bends As₂O₇ groups"}, {"frequency_cm-1": 63, "symmetry": "Bg", "allowed_in": "Raman", "gruneisen_parameter": null, "slope_cm-1_per_GPa": null, "kinetic_energy_and_motion": "Cu 93%"}, {"frequency_cm-1": 109, "symmetry": "Bu", "allowed_in": "infrared", "gruneisen_parameter": null, "slope_cm-1_per_GPa": null, "kinetic_energy_and_motion": "Cu 53%, O 30%, As 17%"}, {"frequency_cm-1": 138, "symmetry": "Bg", "allowed_in": "Raman", "gruneisen_parameter": null, "slope_cm-1_per_GPa": null, "kinetic_energy_and_motion": "Cu 47%, As 35%, O 18%"}, {"frequency_cm-1": 150, "symmetry": "Bg", "allowed_in": "Raman", "gruneisen_parameter": null, "slope_cm-1_per_GPa": null, "kinetic_energy_and_motion": "O 69%, Cu 21%; turns As₂O₇ groups"}, {"frequency_cm-1": 168, "symmetry": "Au", "allowed_in": "infrared", "gruneisen_parameter": null, "slope_cm-1_per_GPa": null, "kinetic_energy_and_motion": "O 90%; bends As₂O₇ groups"}, {"frequency_cm-1": 177, "symmetry": "Ag", "allowed_in": "Raman", "gruneisen_parameter": null, "slope_cm-1_per_GPa": null, "kinetic_energy_and_motion": "Cu 42%, As 39%, O 19%"}, {"frequency_cm-1": 249, "symmetry": "Bu", "allowed_in": "infrared", "gruneisen_parameter": null, "slope_cm-1_per_GPa": null, "kinetic_energy_and_motion": "O 66%, Cu 20%; bends As₂O₇ groups"}, {"frequency_cm-1": 262, "symmetry": "Ag", "allowed_in": "Raman", "gruneisen_parameter": null, "slope_cm-1_per_GPa": null, "kinetic_energy_and_motion": "O 81%, As 19%; bends As₂O₇ groups"}, {"frequency_cm-1": 271, "symmetry": "Au", "allowed_in": "infrared", "gruneisen_parameter": null, "slope_cm-1_per_GPa": null, "kinetic_energy_and_motion": "O 40%, As 32%, Cu 28%; bends As₂O₇ groups"}, {"frequency_cm-1": 272, "symmetry": "Ag", "allowed_in": "Raman", "gruneisen_parameter": null, "slope_cm-1_per_GPa": null, "kinetic_energy_and_motion": "O 55%, As 23%, Cu 21%; bends As₂O₇ groups"}, {"frequency_cm-1": 275, "symmetry": "Bg", "allowed_in": "Raman", "gruneisen_parameter": null, "slope_cm-1_per_GPa": null, "kinetic_energy_and_motion": "O 72%, As 21%; bends As₂O₇ groups"}, {"frequency_cm-1": 289, "symmetry": "Bu", "allowed_in": "infrared", "gruneisen_parameter": null, "slope_cm-1_per_GPa": null, "kinetic_energy_and_motion": "O 96%; bends As₂O₇ groups"}, {"frequency_cm-1": 308, "symmetry": "Bu", "allowed_in": "infrared", "gruneisen_parameter": null, "slope_cm-1_per_GPa": null, "kinetic_energy_and_motion": "As 41%, O 36%, Cu 22%; bends As₂O₇ groups"}, {"frequency_cm-1": 342, "symmetry": "Ag", "allowed_in": "Raman", "gruneisen_parameter": null, "slope_cm-1_per_GPa": null, "kinetic_energy_and_motion": "O 60%, As 28%"}, {"frequency_cm-1": 371, "symmetry": "Ag", "allowed_in": "Raman", "gruneisen_parameter": null, "slope_cm-1_per_GPa": null, "kinetic_energy_and_motion": "O 44%, As 32%, Cu 24%; bends As₂O₇ groups"}, {"frequency_cm-1": 405, "symmetry": "Au", "allowed_in": "infrared", "gruneisen_parameter": null, "slope_cm-1_per_GPa": null, "kinetic_energy_and_motion": "O 76%, Cu 20%; bends As₂O₇ groups"}, {"frequency_cm-1": 409, "symmetry": "Bg", "allowed_in": "Raman", "gruneisen_parameter": null, "slope_cm-1_per_GPa": null, "kinetic_energy_and_motion": "O 60%, Cu 31%; stretches Cu–O"}, {"frequency_cm-1": 420, "symmetry": "Bu", "allowed_in": "infrared", "gruneisen_parameter": null, "slope_cm-1_per_GPa": null, "kinetic_energy_and_motion": "O 65%, Cu 21%; bends As₂O₇ groups"}, {"frequency_cm-1": 478, "symmetry": "Ag", "allowed_in": "Raman", "gruneisen_parameter": null, "slope_cm-1_per_GPa": null, "kinetic_energy_and_motion": "O 59%, As 40%; bends As₂O₇ groups"}, {"frequency_cm-1": 479, "symmetry": "Bg", "allowed_in": "Raman", "gruneisen_parameter": null, "slope_cm-1_per_GPa": null, "kinetic_energy_and_motion": "O 95%; bends As₂O₇ groups"}, {"frequency_cm-1": 507, "symmetry": "Au", "allowed_in": "infrared", "gruneisen_parameter": null, "slope_cm-1_per_GPa": null, "kinetic_energy_and_motion": "O 90%; bends As₂O₇ groups"}, {"frequency_cm-1": 764, "symmetry": "Bu", "allowed_in": "infrared", "gruneisen_parameter": null, "slope_cm-1_per_GPa": null, "kinetic_energy_and_motion": "O 87%; stretches As–O"}, {"frequency_cm-1": 829, "symmetry": "Ag", "allowed_in": "Raman", "gruneisen_parameter": null, "slope_cm-1_per_GPa": null, "kinetic_energy_and_motion": "O 86%; stretches As–O antisymmetrically"}, {"frequency_cm-1": 838, "symmetry": "Bu", "allowed_in": "infrared", "gruneisen_parameter": null, "slope_cm-1_per_GPa": null, "kinetic_energy_and_motion": "O 89%; stretches As–O"}, {"frequency_cm-1": 868, "symmetry": "Au", "allowed_in": "infrared", "gruneisen_parameter": null, "slope_cm-1_per_GPa": null, "kinetic_energy_and_motion": "O 82%, As 18%; stretches As–O antisymmetrically"}, {"frequency_cm-1": 873, "symmetry": "Bg", "allowed_in": "Raman", "gruneisen_parameter": null, "slope_cm-1_per_GPa": null, "kinetic_energy_and_motion": "O 80%, As 19%; stretches As–O antisymmetrically"}, {"frequency_cm-1": 879, "symmetry": "Ag", "allowed_in": "Raman", "gruneisen_parameter": null, "slope_cm-1_per_GPa": null, "kinetic_energy_and_motion": "O 94%; stretches As–O symmetrically"}, {"frequency_cm-1": 957, "symmetry": "Bu", "allowed_in": "infrared", "gruneisen_parameter": null, "slope_cm-1_per_GPa": null, "kinetic_energy_and_motion": "O 97%; stretches As–O antisymmetrically"}], "bulk_modulus_GPa": 63, "percent_change_of_axes_for_1_percent_of_volume": {"a": 0.77, "b": 0.13, "c": 0.33}}, "structure": {"cell": {"a": 7.231, "b": 8.247, "c": 4.89, "beta": 111.35}, "sites": [["Cu", "4g", 0, 0.3136, 0], ["As", "4i", 0.2061, 0, 0.4049], ["O", "2c", 0, 0, 0.5], ["O", "4i", 0.3982, 0, 0.7334], ["O", "8j", 0.2072, 0.1676, 0.2158]], "relaxed_in": "r²SCAN", "starting_structure": "a measured one from the Crystallography Open Database"}, "ground_state": {"method": "r²SCAN", "program": "dft", "energy_above_hull_meV_per_atom": 12, "magnetic_order": "antiferromagnetic"}, "notes_on_the_results": {"notes": ["An imaginary frequency means that in r²SCAN the crystal would distort along that vibration. Moving the atoms along the vibration at 77i cm⁻¹ would lower the space group to C2.", "No shift counts as a value, since the structure is unstable as calculated.", "Its harmonic spectrum, by frozen waves, has a mode of 90i cm⁻¹ at q = (0, 0, 1/2), so the crystal may distort at 0 K, and all of this is for the undistorted structure.", "The remaining notes are on the crystal's structure and ground state.", "Another structure of this formula, a measured one (COD 4505377) in space group C2/c, lies 10 meV per atom below the crystal.", "Without a U, the gap in r²SCAN of a compound with moments on an open d shell can be several times too narrow."]}, "run_times": {"this_property": ["r²SCAN relaxation in a fixed cell, 7 runs (22 atoms, 144 k-points, spin-polarised): from 25 s (1 step) to 39 s (5 steps) on 16 vCPUs (AMD EPYC), summing to 3.7 min.", "r²SCAN finite-difference Γ-point phonons with their ground state, 3 runs (22 atoms, 60 k-points, spin-polarised): 6.3 to 8.1 min each on 16 vCPUs (Intel Xeon), summing to 21 min.", "Together these used 6.5 vCPU-hours."]}}